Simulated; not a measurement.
{"formula": "Ag2Sc2ZrS6", "space_group": "P-31m", "property": "band gap", "method": {"name": "HSE06, without phonons or spin–orbit coupling, but for the values that name the coupling", "program": "dft", "known_error": "In our tests on nine compounds of Cu with an early transition metal, HSE06 was usually too wide, by 0.3 eV on average, and in two such oxides of Ag it was within 0.25."}, "notes": ["HSE06's band edges were sought on its k-mesh, at points where the ground state's bands lie at or near their edges, and where its own levels pointed to a narrower gap. So a place that symmetry doesn't fix is usually taken from those bands, and is only rough.", "Coordinates of k are in the reciprocal axes of the conventional cell."], "values": {"band_gap_eV": 1.72, "gap_type": "indirect", "valence_top_at": "A", "conduction_bottom_at": "L", "least_direct_gap_eV": 2.13, "least_direct_gap_at": "near k = (0.4, 0.19, 0.2)", "band_gap_with_spin_orbit_eV": 1.71}, "structure": {"cell": {"a": 6.403, "c": 6.392}, "sites": [["Ag", "2c", "1/3", "2/3", 0], ["Sc", "2d", "1/3", "2/3", 0.5], ["Zr", "1b", 0, 0, 0.5], ["S", "6k", 0.3311, 0, 0.2726]], "relaxed_in": "r²SCAN", "starting_structure": "a calculated one from the Alexandria database"}, "ground_state": {"method": "r²SCAN", "program": "dft", "energy_above_hull_meV_per_atom": 19, "band_gap_eV": 1.15, "magnetic_order": "none"}, "notes_on_the_results": {"notes": ["The gap with spin–orbit coupling is HSE06's, less the 0.01 eV that the coupling takes from the gap in r²SCAN on this structure."]}, "run_times": {"this_property": ["HSE06 single point with band energies (11 atoms, 81 k-points, bands at 5 k-points): 29 s on 16 vCPUs (AMD EPYC).", "r²SCAN+SOC single point with band energies (11 atoms, 4×4×4 k-mesh, with a search for the band edges over many further k-points): 8 s on 16 vCPUs (AMD EPYC).", "Together these used 9.9 vCPU-minutes.", "Of these, the runs added for a study of the band edges with spin–orbit coupling (methods run: r²SCAN+SOC) used 2.1 vCPU-minutes.", "A calculation may also rest on runs that weren't added for it."]}}